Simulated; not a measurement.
{"formula": "MgTiO(BO3)", "space_group": "P2_1/c", "property": "refractive index and optical absorption", "method": {"name": "r²SCAN+U by independent particles, moved to HSE06's gap, without excitons, local fields, phonons or spin–orbit coupling", "program": "dft", "known_error": "We have no test on magnets, and in our tests on 54 other crystals with direct gaps over 1.2 eV, it missed the refractive index measured below the gap by 3% on average."}, "notes": ["In a magnet one shift for all transitions is crude, and those within an ion's own shell, which colour many such crystals, are missing.", "The onsets share the error of HSE06's gap. In our tests on seven magnetic oxides of Ti or V, HSE06's gap was 0.9 to 2.2 eV wider than the measured one.", "The remaining notes are on the crystal's structure and ground state.", "r²SCAN+U can choose the wrong magnetic order, or give one to a crystal that really has none.", "A U can give moments to a compound with one d electron that really has none, as it does the metal SrVO₃, and VO₂, whose ions really pair.", "With a U, an order of the d orbitals can distort a crystal far more than it really does."], "values": {"refractive_index_at_long_wavelengths": 1.84, "electronic_permittivity": 3.37, "refractive_index_at_589_nm": 1.87, "refractive_index_at_589_nm_by_polarisation": {"at 31° from c": 1.84, "at 13° from a": 1.89, "along b": 1.89}, "birefringence_at_long_wavelengths": 0.043, "birefringence_at_589_nm": 0.055, "abbe_number": 23, "onset_of_direct_absorption_at_1_per_μm_eV": 2.96, "onset_above_band_gap_eV": 0.05, "onset_of_direct_absorption_at_10_per_μm_eV": 3.15, "direct_absorption_at_589_nm_per_μm": 0, "efficiency_of_an_ideal_solar_cell_0.5_μm_thick_by_direct_absorption_percent": 3.8}, "structure": {"cell": {"a": 3.14, "b": 9.323, "c": 9.982, "beta": 108.22}, "sites": [["Mg", "4e", 0.0642, 0.0982, 0.3093], ["Ti", "4e", 0.3139, 0.6222, 0.569], ["B", "4e", 0.3801, 0.1667, 0.6258], ["O", "4e", 0.1308, 0.0001, 0.8856], ["O", "4e", 0.2555, 0.2349, 0.4931], ["O", "4e", 0.3789, 0.0233, 0.6337], ["O", "4e", 0.4957, 0.7489, 0.2529]], "relaxed_in": "r²SCAN+U (U = 1.4 eV on Ti)", "starting_structure": "a calculated one from the Open Quantum Materials Database"}, "ground_state": {"method": "r²SCAN+U", "program": "dft", "energy_above_hull_meV_per_atom": 0, "magnetic_order": "antiferromagnetic"}, "notes_on_the_results": {"notes": ["Every transition is moved up by 0.97 eV, which makes the least direct gap 2.94 eV, as in HSE06. The band gap in HSE06 is 2.91 eV, and without phonons nothing is absorbed between the two.", "The transition across r²SCAN+U's least direct gap is weak: its Kane energy 2|p|²/m is 0.01 eV, as a mean over polarisations. Several states lie at each end, and the Kane energy is summed over those at one end. No transition at that point up to 3.0 eV higher has a mean Kane energy of 1 eV.", "Some polarisation reaches 1 per μm at 2.94 eV, and at 3.05 eV all of them do, a spread of 0.11 eV. The first polarisation lies along b and the last at 22° from a, 90° apart.", "Up to 10 eV, the mean ε₂, smoothed by 0.1 eV, has 5 peaks, of which the lowest in energy and the most prominent are 0.75 at 3.2 eV, 0.36 at 3.8 eV, 0.58 at 5.8 eV and 4.7 at 9.1 eV.", "Sunlight (AM1.5G) offers 2.4 mA/cm² above the band gap of 2.91 eV, of which a film 500 nm thick on a mirror, with no reflection at its front, absorbs 1.6. With only the radiative loss of a perfect absorber with that gap, a film's efficiency would be 3.8%.", "The remaining notes are on the crystal's structure and ground state.", "The crystal's relaxation began in space group Pnma with 28 atoms in the primitive cell, and didn't keep that symmetry."]}, "run_times": {"this_property": ["HSE06 single point with band energies (56 atoms, 20 k-points, bands at 5 k-points, spin-polarised): 3.6 min on 32 vCPUs (AMD EPYC).", "r²SCAN+U single point with independent-particle optics, 2 runs (56 atoms, 81 k-points, spin-polarised): 3.3 min (1 k-point for the optics, 113 empty bands) and 1.9 h (175 empty bands, k·p interpolation between the k-points) on 16 vCPUs (AMD EPYC).", "Together these used 34 vCPU-hours."]}}